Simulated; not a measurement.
{"formula": "Sc4TiGa5", "space_group": "P4/mmm", "property": "plasma frequency and Fermi velocity", "method": {"name": "r²SCAN", "program": "The DFT code and BoltzTraP2 26.3.1", "known_error": "In our tests on 28 metals, its plasma frequencies missed the measured ones by 13% in the median and were mostly too high, most of all in the magnets Fe and FeSn, at 1.7 and 2.6 times the measured."}, "notes": ["BoltzTraP2 interpolated the bands from 14331 irreducible k-points. The sums over the Fermi surface are at 300 K, without spin–orbit coupling. The plasma frequency is Drude's, unscreened. All electrons are taken to have one mean free path λ, which isn't calculated. Correlations that make electrons heavier are left out.", "These are the figures of the magnetic order that is given, and can change much with that order.", "The remaining notes are on the crystal's structure and ground state.", "r²SCAN can give a metal moments that are too large, or that the real one lacks, and can choose the wrong order."], "caution": "The crystal's structure or ground state is in some doubt; see the notes after the results.", "values": {"plasma_frequency_eV": 3.2, "rms_fermi_velocity_1e5_m_per_s": 4.45, "resistivity_times_mean_free_path_1e-16_ohm_m2": 25.5, "lowest_plasma_frequency_eV": 2.59, "highest_plasma_frequency_eV": 3.47, "resistivity_times_mean_free_path_along_best_axis_1e-16_ohm_m2": 21.3, "resistivity_times_mean_free_path_along_worst_axis_1e-16_ohm_m2": 42.1}, "structure": {"cell": {"a": 3.36, "c": 16.018}, "sites": [["Sc", "2g", 0, 0, 0.1901], ["Sc", "2g", 0, 0, 0.3965], ["Ti", "1a", 0, 0, 0], ["Ga", "1d", 0.5, 0.5, 0.5], ["Ga", "2h", 0.5, 0.5, 0.0864], ["Ga", "2h", 0.5, 0.5, 0.2933]], "relaxed_in": "r²SCAN", "starting_structure": "a calculated one from the Alexandria database"}, "ground_state": {"method": "r²SCAN", "program": "dft", "energy_above_hull_meV_per_atom": 67, "magnetic_order": "antiferromagnetic", "kind_of_order_is_decided_in_this_method": false}, "notes_on_the_results": {"notes": ["The plasma frequency is 3.47 eV in the ab plane and 2.59 along c, with a root mean square of 3.20. On their own k-mesh, these sums have 0.36 states per eV and atom at the Fermi level.", "The resistivity times λ is 21.3 × 10⁻¹⁶ Ω m² in the ab plane and 42.1 along c, with a harmonic mean of 25.5.", "The remaining notes are on the crystal's structure and ground state.", "The magnetic order is undecided, since the lowest states are too close to rank with confidence."]}, "run_times": {"this_property": ["r²SCAN single point with band energies, 55 runs (20 atoms, 484 k-points, spin-polarised): from 42 s (bands at 36 k-points) to 2.8 min (bands at 572 k-points) on 16 vCPUs (AMD EPYC), summing to 1.7 h.", "BoltzTraP2, band interpolation and Boltzmann transport, 6 runs (20 atoms, 38 bands): from 10 s (36 irreducible k-points) to 98 s (2,740 irreducible k-points) on 4 vCPUs (AMD EPYC), summing to 3.4 min.", "BoltzTraP2, band interpolation and Boltzmann transport, 2 runs (20 atoms, 38 bands): 4.3 min (6,864 irreducible k-points) and 21 min (14,331 irreducible k-points) on 32 vCPUs.", "Together these used 41 vCPU-hours."]}}